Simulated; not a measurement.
{"formula": "CdIn2Se4", "space_group": "I-4", "property": "electric field gradients and quadrupole couplings", "method": {"name": "r²SCAN+rVV10", "program": "dft", "known_error": "In our tests on 74 crystals, 83 quadrupole couplings of various elements lay typically 10% from the measured ones, and within 25% four times in five, though small ones can be far off."}, "notes": ["The gradients are for atoms at rest. Vzz is the tensor's principal value of largest size. A coupling is the size of eQVzz/h, for the isotope's tabulated quadrupole moment Q (Stone, IAEA, INDC(NDS)-0833, 2021). A site's number counts its element's sites in the structure's order.", "Spin–orbit coupling is left out, which can move the gradients at and beside In. In our tests it moved some heavy elements' by next to nothing, and Bi's in Bi₂Se₃ by over half.", "The remaining notes are on the crystal's structure and ground state.", "The gap in r²SCAN+rVV10 is typically 20 to 30% too narrow, by our tests."], "values": {"sites": {"Cd": {"Vzz_1e21_V_per_m2": -0.135, "asymmetry": 0.0}, "In1": {"Vzz_1e21_V_per_m2": -1.67, "asymmetry": 0.0, "Vzz_axis": "along c", "isotope": "115In", "quadrupole_coupling_size_MHz": 31.2, "highest_NQR_line_MHz": 5.2}, "In2": {"Vzz_1e21_V_per_m2": 2.48, "asymmetry": 0.0, "Vzz_axis": "along c", "isotope": "115In", "quadrupole_coupling_size_MHz": 46.3, "highest_NQR_line_MHz": 7.71}, "Se": {"Vzz_1e21_V_per_m2": -15.0, "asymmetry": 0.6}}}, "structure": {"cell": {"a": 5.881, "c": 11.56}, "sites": [["Cd", "2a", 0, 0, 0], ["In", "2b", 0, 0, 0.5], ["In", "2c", 0, 0.5, 0.25], ["Se", "8g", 0.2245, 0.2673, 0.6377]], "relaxed_in": "r²SCAN+rVV10", "starting_structure": "a calculated one from the Materials Project"}, "ground_state": {"method": "r²SCAN+rVV10", "program": "dft", "energy_above_hull_meV_per_atom": 0, "magnetic_order": "none"}, "notes_on_the_results": {"notes": ["By Löwdin's projections, In1's p orbital along the axis of Vzz holds 0.53 electrons, and the two across it 0.54 each on average; In2's p orbital along the axis of Vzz holds 0.54 electrons, and the two across it 0.53 each on average. These counts move charge from anions to cations, so they compare only between sites with like neighbours, and to about 0.03 electron. In our tests an imbalance of under 0.2 electron followed the gradient poorly."]}, "run_times": {"this_property": ["r²SCAN+rVV10 single point with electric field gradients (7 atoms, 200 k-points): 22 s on 4 vCPUs (AMD EPYC).", "r²SCAN+rVV10 single point (7 atoms, 200 k-points): 29 s on 4 vCPUs (AMD EPYC).", "Together these used 3.4 vCPU-minutes."]}}